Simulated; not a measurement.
{"formula": "Na2BeSiO4", "space_group": "P2_1/c", "property": "point defect", "of": {"defect": "Pm on Na's site", "site": ["Na", "4e", 0.0015, 0.2097, 0.1102]}, "method": {"name": "r²SCAN supercell at one k-point, searched from several starting structures in PBEsol, corrected for its size, and set against HSE06's band edges, with the 4f electrons of Pm held in the core, as many as Pm³⁺ has", "program": "VASP 6.6.1, with our DFT code for the band edges and the permittivity, and pydefect 0.10.1 for the correction", "known_error": "This sort of defect wasn't checked systematically, but donors' levels deeper than 0.1 eV were 0.4 eV from measured ones on average, and anion vacancies' 0.6 eV; any level at which the 4f shell of Pm gains or loses an electron is missing, and so is any charge that needs one; formation energies were 0.5 eV off for Schottky and Frenkel pairs, nearly all in halides, and a like calculation of neutral oxygen vacancies was 0.8 eV off."}, "notes": ["Each charge's spin was chosen at a k-point that splits degenerate levels, and in PBEsol unless another came close there, so a higher one may be the true one. Only the nearest neighbours are listed, so longer bonds may be left out. HSE06 often makes so wide a gap too narrow, by a few tenths of an eV or, in the widest, by over 2 eV, so levels may lie further from one edge or both than is given, and one just inside the true gap may be missed. The edges' error also passes into the formation energies of charged states, and of those with a shallow or localised carrier.", "The remaining notes are on the crystal's structure and ground state.", "The gap in r²SCAN is typically 20 to 30% too narrow, by our tests."], "caution": "Some of these results are doubtful; see the notes after them.", "structure": {"cell": {"a": 7.023, "b": 4.938, "c": 9.896, "beta": 90.03}, "sites": [["Na", "4e", 0.0015, 0.2097, 0.1102], ["Na", "4e", 0.2642, 0.6837, 0.1397], ["Be", "4e", 0.499, 0.6582, 0.412], ["Si", "4e", 0.278, 0.156, 0.3419], ["O", "4e", 0.0605, 0.2354, 0.3756], ["O", "4e", 0.3143, 0.6635, 0.8787], ["O", "4e", 0.3174, 0.207, 0.1807], ["O", "4e", 0.4385, 0.168, 0.9254]], "relaxed_in": "r²SCAN", "starting_structure": "a calculated one from the Materials Project"}, "values": {"host_band_gap_eV": 6.53, "stable_charges": [2, 1, 0], "further_charges_may_be_stable": true, "transition_levels": [{"charges": "+2/+1", "above_valence_band_eV": 5.36, "below_conduction_band_eV": 1.17}, {"charges": "+1/0", "above_valence_band_eV": 6.29, "below_conduction_band_eV": 0.23}], "formation_energy_with_fermi_level_at_valence_band_top_eV": {"+2": -6.79, "+1": -1.43, "0": 4.87}, "formation_energy_with_fermi_level_in_mid_gap_eV": -0.26, "growth_for_these_energies": {"favours_the_defect": "most", "chemical_potentials_from_elements_at_0_K_eV": {"Pm": -1.62, "Na": 0.0}, "in_equilibrium_with": ["elemental Na", "solid Pm₁₀Si₁₇ (structure by analogy)", "solid Na₄SiO₄ from the Materials Project", "solid Pm₂Be₂SiO₇ (structure by analogy)"]}, "unpaired_electrons_outside_4f_shells": {"+2": 0, "+1": 1, "0": null}, "capture_of_a_carrier": {"charge_before": 1, "captures": "hole", "zero_phonon_line_eV": 5.36, "relaxation_energy_eV": 1.23, "mean_phonon_energy_meV": 65, "huang_rhys_factor": 18.8, "classical_barrier_to_nonradiative_capture_eV": 3.48, "emission_peak_if_radiative_eV": 4.13, "emission_width_at_300_K_eV": 0.72}}, "ground_state": {"method": "r²SCAN", "program": "our DFT code", "energy_above_hull_meV_per_atom": 0, "magnetic_order": "none"}, "notes_on_the_results": {"notes": ["Charges from +2 to 0 were calculated, in a supercell of 128 atoms whose images lie 12.1 Å apart. There, at one mean-value k-point, away from Γ, VASP relaxed 13 defect structures with PBEsol, and then, with r²SCAN, the best at each charge that the defect held. A relaxation stops, often at its first step in the second functional, once it is predicted to gain under 4 meV more in the first or 8 meV in the second, and that gain is counted. One that runs out of steps may have up to 50 meV left. The size correction (after Kumagai and Oba) uses a static permittivity of 4.8 to 7.7 by axis. Of two sites it is on the one that is lowest at a charge of +2, by 0.47 eV in PBEsol. Its other charges were started only there, and on another site its levels may differ.", "Aligned by the mean electrostatic potential, HSE06's valence-band top lies 0.83 eV below r²SCAN's, and its conduction-band bottom 0.20 eV above r²SCAN's, whose gap is 5.49 eV with the supercell's settings. Unless it is said below, a deep level stays put while those edges move, so its depth changes by that edge's shift.", "At a charge of +2, it has 6 O at 2.28 to 2.49 Å, where Na had 6 O at 2.31 to 2.66 Å. At a charge of +1, with one unpaired electron and 74% of the atoms' spin on one Pm, it has 6 O at 2.34 to 2.53 Å, where Na had 6 O at 2.31 to 2.66 Å. At a charge of 0, with two unpaired electrons and 70% of the atoms' spin on one Pm, it has 6 O at 2.39 to 2.69 Å, where Na had 6 O at 2.31 to 2.66 Å.", "At a charge of +1 the defect can capture a hole from the valence-band top, which frees 5.36 eV. The atoms then move, by 3.0 amu^½ Å in mass-weighted distance, and give 1.23 eV to phonons, so the emission peaks at 4.13 eV. Of that relaxation, 0.40 eV is the correction for the cell's size, mostly for the ions' polarisation beyond it. The motion and its forces are only those within the cell. By the forces that set off that motion, the phonons' mean energy is 65 meV, and so the Huang–Rhys factor is 19. That makes the band 0.67 eV wide at half its height in the cold, and 0.72 eV at 300 K. The two states' parabolas cross 3.5 eV up, which is the classical barrier to capture without light. Any error in HSE06's gap passes into these energies. Stiff modes rule the phonons' mean energy, so the Huang–Rhys factor is a lower bound. This isn't the light of a transition within Pm's own d or f shells, which wasn't calculated. The hole is taken from its band's edge, though by this method it first traps itself in this crystal, by 1.04 eV, which would lower the zero-phonon line by as much. In our tests in GaN, this method's emission peaks were 0.15 to 0.9 eV too low.", "The spin isn't settled, since with no unpaired electrons the charge of 0 lies only about 0.11 eV higher than with two. The 4f electrons of Pm are held in the core, so any band edge, level or trapping that they would bring is left out. No run was made at a negative charge, since the search stops where PBEsol shows no level of the defect's own for more electrons, so such a state isn't ruled out.", "O₂ is taken as no richer than at 1000 K and 1 bar, and all else is at 0 K. With the Fermi level less than 3.39 eV above the valence-band top its energy is below zero, so it would form until it had pushed the Fermi level back."]}, "run_times": {"this_property": ["Our DFT code, r²SCAN single point (32 atoms, 32 k-points): 15 s on 4 vCPUs (Intel Xeon 6975P-C).", "Our DFT code, HSE06 single point with band energies (32 atoms, 18 k-points, bands at 1 k-point): 2.2 min on 16 vCPUs (Intel Xeon).", "Our DFT code, r²SCAN single point with band energies (32 atoms, 72 k-points, bands at 4 k-points): 41 s on 4 vCPUs (Intel Xeon Platinum 8488C).", "Our DFT code, r²SCAN DFPT Γ-point phonons, permittivity and Born charges with their ground state (32 atoms, 32 k-points, further k-points of its own for the field's response): 40 s on 16 vCPUs (AMD EPYC).", "pydefect, finite-size charge corrections, 11 runs: 2 to 3 s each on 4 vCPUs (AMD EPYC), summing to 23 s.", "Its runs, timed or not, include those on the perfect crystal, and any on an element, but not those behind its hull of competing phases."]}}